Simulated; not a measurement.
{"formula": "LaCu3Rh4O12", "space_group": "Im-3", "property": "lattice thermal conductivity", "of": {"temperature_K": 600}, "method": {"name": "the phonons' Boltzmann equation with three-phonon, four-phonon and isotope scattering but none by electrons, and wave-like tunnelling between branches, on forces from r²SCAN", "program": "The DFT code, phono3py 4.13 and FourPhonon 1.3, with our own scripts for the force constants", "known_error": "In our tests near 300 K, some in PBEsol, crystals that were too anharmonic for this method or had imaginary modes came out at 0.3 to 4 times the measured value."}, "notes": ["The crystal is taken as perfectly ordered, and any mixing of its elements on one kind of site, as in a solid solution, would usually lower the conductivity, and greatly if their masses differ widely.", "In r²SCAN the crystal has no gap, or one of under 0.1 eV. Heat that electrons carry, which is most of a good metal's, is left out, and so is their scattering of phonons. In our test, InAs, InSb and black phosphorus, whose calculated gaps are under 0.1 eV, came within 13% of their measured conductivities. Cu, TiC and θ-TaN came within 15% of the lattice's part in published calculations that have that scattering, but W was 4 times as high. Al was about 2 to 3.5 times as high as published even without it. TiN, HfN, TaC and NbC, which were checked for their high values, were 4 to 9 times as high as published lattice parts.", "The supercells' electrons are smeared by 0.2 eV, which weakens any anomaly that comes from the Fermi surface.", "Wavevectors q are in the reciprocal axes of the conventional cell.", "The remaining notes are on the crystal's structure and ground state.", "r²SCAN puts Cu's and Ag's filled d levels too high, so such a compound's gap is typically 0.8 to 1.5 eV too narrow, and can close."], "caution": "Some of these results are doubtful; see the notes after them.", "values": {"conductivity_W_per_m_K": null}, "structure": {"cell": {"a": 7.447}, "sites": [["La", "2a", 0, 0, 0], ["Cu", "6b", 0, 0.5, 0.5], ["Rh", "8c", 0.25, 0.25, 0.25], ["O", "24g", 0, 0.1667, 0.3114]], "relaxed_in": "r²SCAN", "starting_structure": "a calculated one from the Alexandria database"}, "ground_state": {"method": "r²SCAN", "program": "dft", "energy_above_hull_meV_per_atom": 0, "magnetic_order": "none"}, "notes_on_the_results": {"notes": ["The conductivity isn't settled, since at 600 K the calculated widths of its phonons are on average 18.3% of their frequencies, counting none as over 100%, and we trust this perturbation theory only up to 8%. The fitted force constants give no imaginary phonon.", "The solution itself came to 1.58 W/(m K), as a mean over directions. That and the figures below may be far off, and count as no values. In our tests, crystals that were too anharmonic mostly came out at 0.4 to 0.9 times their measured conductivities, but CuI at 4 times. The force constants were fitted to the forces in 50 randomly displaced supercells, without the long-range forces of Born charges, which need a gap.", "The heat capacity is 3.71 MJ/(m³ K). In displacements as large as classical thermal motion's, the cubic forces are 21% of the harmonic ones. The strongest bonds set that figure, which says little of a loosely held atom. Over all the modes, most of which carry little heat, the phonons' widths are on average 18.3% of their frequencies. Four-phonon collisions make 28% of the scattering of those that carry the heat.", "Half of the heat is carried by phonons below 95 cm⁻¹, and nine tenths below 595, in a spectrum that reaches 661 and whose widest gap runs from 399 to 504. Half is carried by free paths of over 1.4 nm, in modes that hold 1.7% of the heat capacity. Half is carried by phonons that are faster than 2.8 km/s, and half by those that live longer than 0.69 ps. These medians follow whichever modes still carry the heat, so more scattering can raise them.", "By frequency, in steps of 100 cm⁻¹ from zero, the shares of the heat are 51, 13, 9, 0, 0, 18 and 8%. By branch, counted from the lowest at each wavevector, the first 6 carry 16, 17, 18, 0, 1 and 0%, and the other 54 together 46%.", "These are the 8 modes with the largest shares of the heat on this mesh of 343 wavevectors, each with its number of equivalent wavevectors, its frequency, speed and lifetime, and their joint share: branch 3 at q = (1/7, 1/7, 0), ×12, 59 cm⁻¹, 6.3 km/s, 2.0 ps, 12.5%; branch 1 at q = (1/7, 1/7, 0), ×12, 26 cm⁻¹, 2.9 km/s, 6.0 ps, 8.0%; branch 2 at q = (1/7, 1/7, 0), ×12, 35 cm⁻¹, 3.7 km/s, 2.6 ps, 5.7%; branch 3 at q = (2/7, 0, 0), ×6, 87 cm⁻¹, 6.0 km/s, 1.9 ps, 4.4%; branch 2 at q = (2/7, 1/7, 1/7), ×24, 54 cm⁻¹, 3.3 km/s, 1.1 ps, 3.0%; branch 1 at q = (2/7, 1/7, 1/7), ×24, 51 cm⁻¹, 3.3 km/s, 1.1 ps, 2.9%; branch 2 at q = (2/7, 0, 0), ×6, 37 cm⁻¹, 3.0 km/s, 3.0 ps, 1.8%; branch 12 at q = (3/7, 2/7, 1/7), ×24, 163 cm⁻¹, 4.3 km/s, 0.41 ps, 1.5%. The modes nearest Γ also stand for the longer waves that the mesh misses, so their shares, and those of the lowest frequencies, depend on the mesh. The four-phonon rates are sampled at random, so the lifetime and share of a mode that is scattered mostly that way can be far off.", "It would be 24% higher without four-phonon scattering, the same with one isotope of each element, and the same by relaxation times. Tunnelling between modes gives 50% of it, or 0.78 W/(m K), which is left out of the shares of the heat above. Our own correction for the longest sound waves, which phono3py's mesh samples poorly, gives 7% of the conductivity. In grains of 100 nm, whose walls scatter every phonon, it is 1.53 W/(m K), or 97% as much. That includes 0.78 W/(m K) of tunnelling, which was calculated again with the walls' scattering added to the modes' widths. Of the heat in those grains, tunnelling aside, half is carried below 121 cm⁻¹ and nine tenths below 597, and the lowest three branches carry 50%. Tunnelling isn't calculated again for the mean values without four-phonon scattering and with one isotope of each element, but is held at 0.78 W/(m K).", "By the fitted force constants, the lowest optical mode at Γ is 127 cm⁻¹, with 72% of its kinetic energy on La, 14% on Rh and 10% on Cu; and the lowest mode of the waves that double the cell, at N, is 74 cm⁻¹, moving the atoms mostly across the wavevector, with 40% of its kinetic energy on La, 36% on O and 19% on Rh. A mode can be low because its atoms are heavy, so these shares needn't show which atom is held most loosely.", "At 600 K its phonons are strongly damped. Heat then also shifts their frequencies, which is left out, and can change the value by a third or more.", "A separate calculation of its harmonic spectrum, by frozen waves, found no imaginary mode at its own wavevectors."]}, "run_times": {"this_property": ["Drawing of randomly displaced supercells: 2 s on 4 vCPUs (AMD EPYC).", "r²SCAN single point, 54 runs: from 27 s (60 atoms, 36 k-points) to 4.6 min (100 atoms, 72 k-points) on 16 vCPUs, summing to 52 min.", "phono3py and FourPhonon, phonon Boltzmann transport with three-phonon scattering and randomly sampled four-phonon processes, after a fit of force constants to given forces (20 atoms, 343 three-phonon q-points): 2.2 min on 16 vCPUs (AMD EPYC).", "Together these used 14 vCPU-hours."]}}